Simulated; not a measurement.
{"formula": "ZnTa4Te4Se4", "space_group": "F-43m", "property": "band gap under pressure", "method": {"name": "r²SCAN+rVV10, from cells of slightly less and more volume with the shape and atoms relaxed, at 0 K", "program": "dft", "known_error": "In our tests of r²SCAN on nine mostly stiff crystals without moments, the gap's dE/d ln V was on average 1.0 eV from the measured one and its dE/dP 7 meV per GPa, though a soft crystal's error per GPa can be many times that."}, "notes": ["The slopes leave out spin–orbit coupling, which can change them.", "The remaining notes are on the crystal's structure and ground state.", "With spin–orbit coupling a gap in r²SCAN+rVV10 is usually too narrow, so it needn't be nearer the real one than the gap without."], "caution": "Some of these results are doubtful; see the notes after them.", "structure": {"cell": {"a": 10.874}, "sites": [["Zn", "4a", 0, 0, 0], ["Ta", "16e", 0.4009, 0.4009, 0.4009], ["Te", "16e", 0.1352, 0.1352, 0.1352], ["Se", "16e", 0.6308, 0.6308, 0.6308]], "relaxed_in": "r²SCAN+rVV10", "starting_structure": "a guess, made by putting other elements into another crystal's structure, and relaxing or resizing it with learned potentials"}, "values": {"gap_slope_with_pressure_meV_per_GPa": -24.3, "gap_slope_with_log_volume_eV": 1.66, "least_direct_gap_slope_with_log_volume_eV": 0.61, "hydrostatic_bulk_modulus_GPa": 68.4}, "ground_state": {"method": "r²SCAN+rVV10", "program": "dft", "energy_above_hull_meV_per_atom": 0, "band_gap_eV": 0.47, "band_gap_with_spin_orbit_eV": 0.26, "magnetic_order": "none"}, "notes_on_the_results": {"notes": ["With 2% less and more volume (steps of 0.02 in ln V), and the shape and atoms relaxed, the pressure changes by +1.44 and −1.30 GPa, which is a bulk modulus of 68.4 GPa.", "The r²SCAN+rVV10 gap changes by −35 meV when squeezed and by +32 meV when stretched, so dE/d ln V is 1.66 eV and dE/dP is −24.3 meV per GPa.", "The least direct gap changes by −13 meV when squeezed and by +12 meV when stretched, so its dE/d ln V is 0.61 eV and its dE/dP is −8.9 meV per GPa.", "A slope of under 1 eV in the volume is within the method's error, so even its sign is unsure.", "The remaining notes are on the crystal's structure and ground state.", "In r²SCAN+rVV10, a gap as narrow as this crystal's is often half the real one, or less."]}, "run_times": {"this_property": ["r²SCAN+rVV10 relaxation in a fixed cell, 3 runs (13 atoms, 5×5×5 k-mesh): from 13 s (3 steps) to 15 s (4 steps) on 16 vCPUs (AMD EPYC), summing to 42 s.", "r²SCAN+rVV10 single point with band energies, 3 runs (13 atoms, 4×4×4 k-mesh, bands at 9 k-points): 10 to 16 s each on 4 vCPUs (AMD EPYC), summing to 40 s.", "Together these used 14 vCPU-minutes."]}}